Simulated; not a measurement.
{"formula": "K4Ta2O7", "space_group": "C2/m", "property": "refractive index and optical absorption", "method": {"name": "r²SCAN by independent particles, moved to HSE06's gap, without excitons, local fields, phonons or spin–orbit coupling", "program": "dft", "known_error": "In our tests on 54 crystals with direct gaps over 1.2 eV, it missed the refractive index measured below the gap by 3% on average, while Abbe numbers were about a quarter too high, and absorption near the edge was often only half the measured."}, "notes": ["The onsets share the error of HSE06's gap. In our tests on 35 oxides of early transition metals to which it gave over 4 eV, HSE06's gap was always wider than the measured one, mostly an edge of absorption, by 1.0 eV on average.", "The remaining notes are on the crystal's structure and ground state.", "In a wide-gap oxide of Ti, V, Nb, Ta, Mo or W, the gap in r²SCAN is typically 0 to 15% below the measured edge of absorption, by our tests."], "structure": {"cell": {"a": 10.88, "b": 6.416, "c": 7.389, "beta": 99.59}, "sites": [["K", "2a", 0, 0, 0], ["K", "2c", 0, 0, 0.5], ["K", "4i", 0.3135, 0, 0.3152], ["Ta", "4i", 0.3588, 0, 0.8013], ["O", "2b", 0, 0.5, 0], ["O", "4i", 0.2059, 0, 0.8729], ["O", "8j", 0.1251, 0.2697, 0.3373]], "relaxed_in": "r²SCAN", "starting_structure": "a guess, made by putting other elements into another crystal's structure, and relaxing or resizing it with learned potentials"}, "values": {"refractive_index_at_long_wavelengths": 1.67, "electronic_permittivity": 2.77, "refractive_index_at_589_nm": 1.69, "refractive_index_at_589_nm_by_polarisation": {"at 41° from c": 1.64, "along b": 1.71, "at 31° from a": 1.71}, "birefringence_at_long_wavelengths": 0.07, "birefringence_at_589_nm": 0.073, "abbe_number": 43, "onset_of_direct_absorption_at_1_per_μm_eV": 5.99, "onset_above_band_gap_eV": 0.66, "onset_of_direct_absorption_at_10_per_μm_eV": 6.59, "direct_absorption_at_589_nm_per_μm": 0, "efficiency_of_an_ideal_solar_cell_0.5_μm_thick_by_direct_absorption_percent": 0.0}, "ground_state": {"method": "r²SCAN", "program": "dft", "energy_above_hull_meV_per_atom": 90, "magnetic_order": "none"}, "notes_on_the_results": {"notes": ["Every transition is moved up by 0.92 eV, which makes the least direct gap 5.33 eV, as in HSE06. That is also its band gap.", "The transition across r²SCAN's least direct gap, at Γ, is weak: its Kane energy 2|p|²/m is 0.15 eV, as a mean over polarisations. The first transition at that point whose mean Kane energy is 1 eV or more lies 1.64 eV higher.", "Direct absorption that is under 1 per μm, but can still matter in a thick piece, begins at the least direct gap of 5.33 eV.", "Some polarisation reaches 1 per μm at 5.65 eV, and at 6.23 eV all of them do, a spread of 0.58 eV. The first polarisation lies along b and the last at 19° from a, 90° apart.", "Up to 12 eV, the mean ε₂, smoothed by 0.1 eV, has peaks of 4.4 at 8.2 eV and 4.2 at 10.1 eV."]}, "run_times": {"this_property": ["HSE06 single point with band energies (13 atoms, 3×3×3 k-mesh, bands at 5 k-points): 18 s on 16 vCPUs (Intel Xeon).", "r²SCAN single point with independent-particle optics (13 atoms, 72 k-points, 36-point k-mesh for the optics, 112 bands, k·p interpolation between the k-points): 39 s on 4 vCPUs (AMD EPYC).", "r²SCAN single point with independent-particle optics (13 atoms, 72 k-points, 1 k-point for the optics, 37 empty bands): 24 s on 4 vCPUs (Intel Xeon).", "Together these used 9.0 vCPU-minutes."]}}